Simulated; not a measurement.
{"formula": "NaBiO2", "space_group": "C2/c", "property": "phonon spectrum", "method": {"name": "harmonic phonons by finite displacements in r²SCAN", "program": "The DFT code for the forces and phonopy 4.13 for the interpolation, with our own scripts for the force constants and sums", "known_error": "In our tests of r²SCAN on insulators without moments, the highest optical frequency at Γ, without any longitudinal shift, was typically 1.3% from the measured one (91 crystals) and the entropy at 298 K 1.2% (62), with nine in ten within about 6 and 4%, but one soft polar mode was 30% too low."}, "notes": ["The force constants are from frozen waves at 6 distinct wavevectors, on a superlattice that is at least 10 Å across.", "The LO–TO splitting is from Born charges and ε∞ found by perturbation theory with r²SCAN.", "The optical frequencies at Γ are without the shift of the longitudinal modes.", "The sums over the modes are given whether or not the crystal survives to each temperature, and leave out anharmonicity and thermal expansion.", "An instability between the calculated wavevectors could be missed, as could a weak one to a uniform strain.", "The Debye temperature is that of a Debye spectrum with the same mean frequency, and can lie far from the usual one, which rests on the sound waves.", "Wavevectors q are in the reciprocal axes of the conventional cell. After ≡ comes the shortest equivalent one.", "The vibrations are calculated without spin–orbit coupling, which can shift them with such heavy atoms.", "The remaining notes are on the crystal's structure and ground state.", "The gap in r²SCAN is typically 20 to 30% too narrow, by our tests."], "caution": "Some of these results are doubtful; see the notes after them.", "values": {"has_imaginary_modes": false, "highest_frequency_cm-1": 594, "optical_frequencies_at_gamma_cm-1": [75, 116, 122, 134, 137, 143, 144, 148, 195, 195, 227, 237, 242, 264, 324, 356, 382, 417, 446, 480, 494], "highest_longitudinal_frequency_at_gamma_cm-1": 590, "frequencies_at_zone_boundary_cm-1": {"q = (1/2, 1/2, 0)": [34, 49, 61, 82, 112, 126, 127, 131, 144, 147, 163, 164, 214, 221, 232, 267, 301, 336, 377, 382, 452, 452, 536, 559], "q = (1, 0, 0) ≡ (0, 1, 0)": [39, 54, 58, 71, 110, 114, 115, 134, 137, 142, 172, 183, 218, 229, 231, 256, 286, 334, 390, 392, 471, 502, 548, 594], "q = (1/2, 1/2, 1/2)": [44, 51, 64, 76, 102, 119, 130, 132, 150, 156, 172, 180, 198, 224, 250, 254, 310, 353, 377, 389, 456, 457, 531, 585], "q = (1, 0, 1/2)": [46, 46, 79, 79, 102, 102, 145, 145, 153, 153, 161, 161, 217, 217, 268, 268, 310, 310, 394, 394, 507, 507, 561, 561], "q = (0, 0, 1/2)": [57, 57, 67, 67, 118, 118, 127, 127, 142, 142, 179, 179, 211, 211, 252, 252, 318, 318, 424, 424, 442, 442, 485, 485]}, "dispersion_cm-1": {"(ζ, 0, 0)": {"ζ = 0": [0, 0, 0, 75, 122, 125, 133, 137, 143, 148, 151, 195, 195, 227, 237, 256, 264, 324, 356, 382, 446, 480, 494, 524], "ζ = 1/4*": [21, 25, 54, 70, 113, 128, 131, 137, 145, 148, 151, 176, 203, 225, 235, 261, 277, 329, 364, 382, 451, 479, 505, 527], "ζ = 1/2*": [32, 50, 60, 77, 113, 123, 126, 135, 141, 142, 159, 164, 211, 221, 230, 275, 290, 334, 377, 380, 469, 478, 534, 536], "ζ = 3/4*": [37, 53, 69, 70, 111, 119, 119, 132, 137, 141, 168, 176, 218, 222, 227, 269, 291, 334, 385, 386, 474, 493, 544, 575], "ζ = 1": [39, 54, 58, 71, 110, 114, 115, 134, 137, 142, 172, 183, 218, 229, 231, 256, 286, 334, 390, 392, 471, 502, 548, 594]}, "(0, ζ, 0)": {"ζ = 0": [0, 0, 0, 75, 116, 122, 133, 137, 144, 148, 170, 195, 195, 227, 237, 242, 278, 324, 365, 382, 417, 446, 480, 590], "ζ = 1/4*": [9, 24, 26, 74, 114, 122, 128, 134, 148, 152, 170, 193, 197, 227, 235, 245, 280, 328, 369, 385, 424, 453, 489, 589], "ζ = 1/2*": [21, 41, 50, 71, 114, 119, 119, 132, 148, 156, 174, 186, 205, 229, 232, 251, 283, 334, 378, 391, 441, 471, 511, 589], "ζ = 3/4*": [33, 49, 65, 66, 113, 114, 116, 129, 144, 149, 177, 180, 214, 229, 231, 255, 285, 335, 386, 393, 461, 492, 537, 592], "ζ = 1": [39, 54, 58, 71, 110, 114, 115, 134, 137, 142, 172, 183, 218, 229, 231, 256, 286, 334, 390, 392, 471, 502, 548, 594]}, "(0, 0, ζ)": {"ζ = 0": [0, 0, 0, 75, 119, 122, 133, 137, 143, 148, 157, 195, 197, 227, 237, 264, 324, 356, 382, 417, 446, 473, 480, 494], "ζ = 1/8*": [2, 25, 36, 74, 119, 120, 131, 134, 146, 147, 157, 193, 194, 226, 241, 262, 305, 369, 373, 420, 446, 475, 480, 497], "ζ = 1/4*": [25, 45, 63, 70, 114, 120, 124, 134, 144, 147, 161, 190, 192, 224, 249, 251, 295, 347, 391, 427, 446, 469, 480, 500], "ζ = 3/8*": [47, 56, 66, 70, 114, 119, 123, 131, 141, 145, 169, 188, 199, 219, 246, 254, 302, 332, 406, 434, 445, 449, 480, 495], "ζ = 1/2": [57, 57, 67, 67, 118, 118, 127, 127, 142, 142, 179, 179, 211, 211, 252, 252, 318, 318, 424, 424, 442, 442, 485, 485]}}, "density_of_states": {"bin_width_cm-1": 40, "percent_of_modes": [3, 13, 7, 19, 8, 10, 6, 4, 4, 8, 1, 6, 4, 4, 3]}, "mean_frequency_cm-1": 238, "mean_frequency_by_element_cm-1": {"Na": 170, "Bi": 108, "O": 337}, "debye_temperature_of_the_mean_frequency_K": 457, "widest_gap_cm-1": 7, "branch_groups": [{"branches": 4, "range_cm-1": [0, 87], "kinetic_energy_percent": {"Bi": 87}}, {"branches": 20, "range_cm-1": [94, 594], "kinetic_energy_percent": {"O": 58, "Na": 29, "Bi": 13}}], "zero_point_energy_meV_per_atom": 44.3, "vibrational_free_energy_meV_per_atom": {"50 K": 44, "100 K": 40, "200 K": 23, "298 K": -3, "600 K": -122, "1000 K": -339}, "vibrational_entropy_J_per_K_mol_atoms": {"50 K": 3.8, "100 K": 10.2, "200 K": 21.2, "298 K": 29.4, "600 K": 45.6, "1000 K": 58.0}, "isochoric_heat_capacity_J_per_K_mol_atoms": {"50 K": 6.2, "100 K": 12.5, "200 K": 19.1, "298 K": 21.7, "600 K": 24.0, "1000 K": 24.6}, "isochoric_specific_heat_at_298_K_J_per_g_K": 0.329, "mean_on_site_force_constant_N_per_m": {"Na": 43, "Bi": 257, "O": 127}, "rms_displacement_along_one_axis_at_298_K_Å": null, "rms_displacement_along_one_axis_at_0_K_Å": null, "rms_displacement_by_axis_at_298_K_Å": null}, "structure": {"cell": {"a": 7.374, "b": 7.223, "c": 5.883, "beta": 127.64}, "sites": [["Na", "4e", 0, 0.1275, 0.25], ["Bi", "4e", 0, 0.6182, 0.25], ["O", "8f", 0.2114, 0.4237, 0.249]], "relaxed_in": "r²SCAN", "starting_structure": "a measured one from the Crystallography Open Database"}, "ground_state": {"method": "r²SCAN", "program": "dft", "energy_above_hull_meV_per_atom": 0, "magnetic_order": "none"}, "notes_on_the_results": {"notes": ["No mode is imaginary at the wavevectors that were calculated. Between them the interpolation dips to 22i cm⁻¹ in a few modes, which is probably its own error. Calculated directly at q = (1/3, 0, −1/3), where it gave 22i, the lowest mode is 29 cm⁻¹.", "The zone's boundary is listed only where a wave doubles the cell. The softest mode there has 91% of its kinetic energy on Bi. Bi moves furthest.", "The displacements are unsettled and may be far off, and the sums at 50 to 200 K are less sure than the rest, since they rest on the longest waves, which the interpolation makes too soft.", "The dispersion's lines are in the reciprocal axes of the conventional cell, and run from Γ up to the wave that doubles the primitive cell. A point with * is interpolated, which is least sure for the lowest branches, and can make a real mode imaginary. At ζ = 0 the longitudinal modes have their shift for that direction. Here the interpolation may well make the lowest modes too soft."]}, "run_times": {"this_property": ["r²SCAN single point, 16 runs (8 atoms): from 10 s (240 k-points) to 23 s (6×6×6 k-mesh) on 4 vCPUs (AMD EPYC), summing to 5.6 min.", "r²SCAN single point, 49 runs: from 10 s (16 atoms, 108 k-points) to 55 s (48 atoms, 40 k-points) on 16 vCPUs (AMD EPYC), summing to 14 min.", "r²SCAN DFPT permittivity and Born charges with their ground state (8 atoms, 120 k-points, further k-points of its own for the field's response): 12 s on 16 vCPUs (AMD EPYC).", "phonopy, phonon spectrum and thermal properties from given force constants (8 atoms): 3 s on 4 vCPUs (AMD EPYC).", "phonopy, phonon density of states from given force constants (8 atoms): 2 s on 4 vCPUs (AMD EPYC).", "phonopy, phonon dispersion from given force constants (8 atoms): 2 s on 4 vCPUs (AMD EPYC).", "Together these used 4.0 vCPU-hours."]}}